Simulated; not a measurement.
{"formula": "Co5Al3", "space_group": "Cmmm", "property": "surface energy and work function", "of": {"face": "(0 1 0)", "terminations": ["Co3Al, with Co2Al2 at 2.01 Å beneath it as cut", "Co2Al2, with Co3Al at 2.01 Å beneath it as cut"]}, "method": {"name": "r²SCAN on a slab", "program": "dft", "known_error": "In our r²SCAN tests on four faces of Fe and Ni, work functions were 0.25 to 1.0 eV too low, and Fe's mean surface energy matched measurement; other magnets' are untested."}, "notes": ["The slab was started in the crystal's magnetic order, and no other was tried at the face.", "The surface stress is rough: in our test on one face of a metal, it went from 0.8 to 1.9 N/m with the mesh and the thickness.", "The moments are sizes, for each element's outermost atoms, however deep those lie. Each is within a sphere whose radius is about 0.4 of its atom's shortest bond, so a change in that bond at the face changes the value by that alone.", "The cut breaks 35.1 Co–Al (2.44 to 2.85 Å), 26.3 Co–Co (2.46 to 2.84 Å) and 8.8 Al–Al (2.83 Å) bonds per nm², for the two new faces together.", "The slab's two sides differ, so its energy and stress are their means, and any pair of numbers is in the order of the terminations.", "The slab is bare and stoichiometric. A learned potential (PET-OMat) chose its cut and starting positions, from which r²SCAN relaxed it, with its middle held. A reconstruction may have been missed, and no other thickness was tried.", "The remaining notes are on the crystal's structure and ground state.", "r²SCAN puts the magnetic metals Cr, Fe and Co too low in energy beside many of their compounds, so one that has been made can seem unstable, most of all where that element is among its competing phases.", "r²SCAN can give a metal moments that are too large, or that the real one lacks, and can choose the wrong order."], "values": {"mean_surface_energy_J_per_m2": 2.3, "work_function_eV": [4.89, 4.75], "mean_tensile_surface_stress_averaged_over_directions_N_per_m": 2.2, "outer_atoms_move_out_from_slab_middle_A": [{"Co": {"least": -0.16, "greatest": 0.03}, "Al": 0.09}, {"Al": 0.03, "Co": -0.06}], "moment_within_spheres_of_topmost_atoms_μB": [{"Co": {"least": 1.6, "greatest": 2.05}}, {"Co": 1.28}], "their_moment_within_spheres_in_the_crystal_μB": [{"Co": {"least": 1.18, "greatest": 2.22}}, {"Co": 1.1}]}, "structure": {"cell": {"a": 5.672, "b": 8.022, "c": 4.015}, "sites": [["Co", "2a", 0, 0, 0], ["Co", "4e", 0.25, 0.25, 0], ["Co", "4h", 0.2416, 0, 0.5], ["Al", "2b", 0.5, 0, 0], ["Al", "4j", 0, 0.2516, 0.5]], "relaxed_in": "r²SCAN", "starting_structure": "a calculated one from the Alexandria database", "slab": {"atoms": 24, "thickness_A": 12.0, "surface_cell": {"a": 4.01, "b": 5.67, "gamma": 90.0}}}, "ground_state": {"method": "r²SCAN", "program": "dft", "energy_above_hull_meV_per_atom": 26, "magnetic_order": "ferromagnetic"}, "run_times": {"this_property": ["The learned potential PET-OMat, first guess at the structure, which DFT may not use (8 atoms): 10 s on 4 vCPUs (AMD EPYC).", "The learned potential PET-OMat, screening and relaxations of candidate slabs, 3 runs (at most 96 atoms): from 23 s (1 face) to 2.4 min (12 faces) on 16 vCPUs, summing to 3.7 min.", "r²SCAN relaxation in a fixed cell, 2 runs (24 atoms, spin-polarised, cell with vacuum, 5 steps): 2.1 min (72 k-points) and 2.5 min (64 k-points) on 16 vCPUs (Intel Xeon).", "r²SCAN single point, 3 runs (spin-polarised): from 18 s (8 atoms, 2,156 k-points) to 1.8 min (24 atoms, 121 k-points, cell with vacuum) on 16 vCPUs, summing to 3.1 min.", "r²SCAN single point, 3 runs (spin-polarised): from 52 s (8 atoms, 2,057 k-points) to 2.9 min (16 atoms, 1,078 k-points) on 4 vCPUs (Intel Xeon 6975P-C), summing to 5.0 min.", "r²SCAN single point, 2 runs (spin-polarised, cell with vacuum): 57 s (24 atoms, 140 k-points) and 2.0 min (48 atoms, 77 k-points) on 16 vCPUs.", "r²SCAN relaxation in a fixed cell (48 atoms, 40 k-points, spin-polarised, cell with vacuum, 5 steps): 6 s on one H100 GPU.", "r²SCAN relaxation in a fixed cell (24 atoms, 63 k-points, spin-polarised, cell with vacuum, 6 steps): 8.7 min on 4 vCPUs (AMD EPYC 7R43).", "Together these used 4.7 vCPU-hours and 6 s of an H100.", "These runs were for 4 cuts of its faces together."]}}